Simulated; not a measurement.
{"fragment": "Ni(dmap)2", "formula": "NiC10H24N2O2", "covered_by": "CH3*, 12 in the cell, or 7.3 a nm²", "abbreviations": {"dmap": "1-dimethylamino-2-propoxide, C5H12NO"}, "face": "NiAl(110)", "about": "Part of a network of reactions for the thermal atomic layer deposition of NiAl on itself. The slab was cut from the crystal at rev-vdW-DF2's lattice (a = 2.881 Å), and is 6.2 Å thick, with its lowest 50% of atoms held and Al and Ni outermost. In rev-vdW-DF2 it had the lowest surface energy of 8 endings of 5 low-index faces that aren't polar, each in its smallest cell, at chemical potentials midway between those of the film's equilibria with its two neighbouring solids. In rev-vdW-DF2's tests of this slab with Cl, CO and an adatom, a finer k-mesh than the energies' moved an energy of adsorption by up to 0.02 eV (1.2%), a wider cell (where the site was the same) by 0.01 eV (1.1%), and more held layers by 0.04 eV (2.9%), where the percentages are of those energies' mean size.", "method": "Plane-wave PAW DFT in our DFT code. rev-vdW-DF2 made the structures and vibrations, from starts that learned potentials proposed, and r²SCAN+rVV10, optB88-vdW and RPBE are single points on those structures. optB88-vdW is close kin to rev-vdW-DF2, so their agreement shows little. RPBE has no dispersion, so it binds large fragments too weakly, to the slab and to each other. A star marks what is adsorbed. Energies are electronic, with no zero-point energy unless they say so. PET-MAD ran with D3 dispersion. The slab is Al56Ni56, with its lowest 56 atoms held, in a cell of 1.64 nm² by 27.5 Å, with a dipole correction. Its k-mesh is 2×2 shifted for structures and 3×3 for energies, which are extrapolated from a Gaussian smearing of 0.2 eV. Each energy had a search for lower electronic states. rev-vdW-DF2's also tested for a magnet, and the other methods have spin only where it found one. In a bond or a structure the slab's atoms are marked (s) and the layer's (l), and z is from the slab's highest atom under the layer alone. Atoms count as bonded within 1.22 times the sum of their covalent radii plus 0.1 Å, and hollows of different stacking aren't told apart. Wavenumbers are with the slab held still, so by the reduced mass the stretch of a bond to one of its atoms is too low, by up to about half where that atom is much the lighter. The layer is held still too, so the stretch of a heavy atom's bond to one of its light atoms can be several times too low. The layer's copies are spectators, and whatever the equation names is added to them. Every structure has that same count, which stay whole on the slab but are arranged anew, and its energy is taken against the layer alone, as its own search arranged it, which needn't be the lowest way. What is added can squeeze the spectators into the rest of a small cell, which can cost more than on a wide face at this coverage. Only a metal atom that is added, bare or in a complex, may bond to spectators, and not if one of its ligands is their like. Any other bond to one counts as another species, and so as another step. Whether such a layer would form, or last at a process's temperature, isn't tested here.", "the_layer_alone_in_rev-vdW-DF2": {"copies_by_their_bonds": {"C to 1 Al": 7, "C to 1 Al and 2 Ni": 5}}, "known_errors": ["Against 9 binding energies of H, O and small molecules on Ru, Rh and Ir, derived from measurements, the mean absolute error was 0.33 eV (29% of the mean size) in rev-vdW-DF2, 0.49 (43%) in r²SCAN+rVV10, 0.33 (29%) in optB88-vdW and 0.29 (25%) in RPBE. In rev-vdW-DF2, all of them were too strong. RPBE's error is mostly that of NH₃ and two alkanes, which it binds too weakly or not at all. In rev-vdW-DF2, 7 differences between them of over 0.2 eV (0.61 on average) were 25% off, and 100% had the right sign. So rev-vdW-DF2 missed our pass mark (0.2 eV and 25%, with differences under 50% off and 85% right in sign). Trends between faces are barely tested. No measured case had a halogen, a precursor or a large ligand, or was on Mo or a compound.", "In all 26 whole reactions that were checked against tabulated enthalpies (of metal halides, carbonyls and RuO₄), all four methods put the way from the gaseous precursor to the film too far uphill, by a mean 1.6 to 1.9 eV a molecule (47% to 57% of the mean size). Their spread doesn't show this error, and how it's shared among the steps is unknown.", "That check is of clean faces. Among spectators only two values were checked, water's binding among O on Ru and CO's barrier to burning among O on Rh (with 0.44 of a layer, against the measured 0.5), and the mean absolute error was 0.18 eV (20% of the mean size) in rev-vdW-DF2, 0.33 (37%) in r²SCAN+rVV10, 0.18 (21%) in optB88-vdW and 0.27 (30%) in RPBE. These are too few for a pass.", "A lower arrangement may exist. A fragment that is no step's reactant has seldom had such a start.", "Of 161 random states and tops on covered faces, a search twice as long from another seed found one lower by over 0.1 eV for 29 (18%), by 1.12 eV at most, and only a higher one for 25. It found one for 1 of the 2 that had none.", "In 14 random cases with no spin in the narrower cells, VASP's r²SCAN+rVV10 gave the saddles' heights over their two ends within 0.008 eV of this program's on average (1.0% of their mean size), and 0.04 eV at worst."], "search": "The learned potential PET-MAD relaxed 56 starts, and then 48 changes to the lowest. The starts brought the free molecule down onto the layer or into a hole in it, or took its poses from the clean face, so a lower form may lie behind a barrier. One more had DFT's state on the clean face, held while the spectators settled. Another learned potential relaxed the lowest again. DFT relaxed 5 of the proposed structures.", "reaction": "Ni(dmap)2(g) → Ni(dmap)2*", "its_energy_eV": {"covered": {"rev-vdW-DF2": -0.79, "r²SCAN+rVV10": -0.85, "optB88-vdW": -1.08, "RPBE": 0.37, "range": "1.45 eV, 188% of their mean size (0.29 eV without RPBE)", "signs": "differ, but only by RPBE's"}, "clean": {"rev-vdW-DF2": -2.03, "r²SCAN+rVV10": -2.5, "optB88-vdW": -2.34, "RPBE": -0.29}}, "rise_from_the_clean_face_eV": {"rev-vdW-DF2": 1.23, "r²SCAN+rVV10": 1.65, "optB88-vdW": 1.26, "RPBE": 0.66, "range": "0.99 eV, 82% of their mean size (0.42 eV without RPBE)", "signs": "agree"}, "in_rev-vdW-DF2": {"bonded": "it lies clear of the slab", "bonded_on_the_clean_face": "O to 1 Al (×2)", "bonds_to_the_slab_Å": "none, and the nearest contact is 3.68 Å", "own_bonds_Å": {"C2–C6": 1.52, "Ni1–O8": 1.82, "C6–O8": 1.41, "C6–C9": 1.52, "Ni1–N12": 1.94, "C9–N12": 1.5, "N12–C13": 1.48, "N12–C17": 1.48, "C21–C25": 1.52, "Ni1–O27": 1.83, "C25–O27": 1.41, "C25–C28": 1.52, "Ni1–N31": 1.93, "C28–N31": 1.5, "N31–C32": 1.48, "N31–C36": 1.48}, "bader_charge_e": 0.18, "bader_charges_e": {"Ni1": 0.91, "C2": 0.02, "C6": 0.55, "O8": -1.02, "C9": 0.28, "N12": -0.91, "C13": 0.3, "C17": 0.28, "C21": 0.02, "C25": 0.55, "O27": -1.02, "C28": 0.28, "N31": -0.91, "C32": 0.29, "C36": 0.3}, "work_function_eV": {"the_layer_alone": 4.2, "with_it": 3.6}, "moment_of_the_cell_μB": 0.22, "wavenumbers_cm-1": "29 36 42 48 60 63 72 86 97 133 146 156 191 206 214 230 234 235 254 259 268 271 295 300 309 319 370 377 407 421 423 488 490 501 514 533 545 611 674 820 826 852 855 903 906 925 928 971 974 994 998 1061 1063 1070 1072 1083 1087 1120 1123 1163 1165 1171 1176 1230 1233 1253 1254 1284 1285 1302 1304 1344 1346 1350 1351 1373 1377 1402 1404 1416 1419 1426 1427 1430 1431 1436 1441 1443 1444 1445 1446 1456 1457 2785 2839 2894 2901 2907 2908 2912 2917 2937 2937 2983 2984 3003 3003 3015 3016 3017 3017 3018 3022 3056 3058 3061 3062", "to_the_nearest_spectators_Å": ["H18–H(l) 2.13", "H19–H(l) 2.18", "H7–H(l) 2.20"], "structure_Å": "Ni1 0.00 0.00 5.61; C2 4.04 0.18 5.84; H3 4.07 0.00 6.92; H4 4.82 -0.43 5.34; H5 4.27 1.24 5.66; C6 2.66 -0.15 5.28; H7 2.69 0.03 4.18; O8 1.68 0.67 5.88; C9 2.25 -1.59 5.54; H10 2.84 -2.33 4.97; H11 2.34 -1.79 6.61; N12 0.80 -1.71 5.18; C13 0.16 -2.82 5.92; H14 0.64 -3.78 5.65; H15 -0.90 -2.84 5.67; H16 0.27 -2.65 7.00; C17 0.62 -1.95 3.73; H18 1.12 -1.16 3.15; H19 -0.45 -1.95 3.51; H20 1.07 -2.92 3.44; C21 -4.04 -0.22 5.47; H22 -4.82 0.56 5.37; H23 -4.08 -0.64 6.49; H24 -4.25 -1.02 4.75; C25 -2.65 0.36 5.20; H26 -2.67 0.81 4.17; O27 -1.67 -0.65 5.27; C28 -2.26 1.43 6.20; H29 -2.40 1.02 7.22; H30 -2.84 2.37 6.11; N31 -0.80 1.71 6.04; C32 -0.56 2.62 4.89; H33 0.52 2.73 4.76; H34 -1.02 3.60 5.09; H35 -0.99 2.19 3.98; C36 -0.23 2.31 7.26; H37 -0.72 3.28 7.46; H38 -0.41 1.63 8.11; H39 0.84 2.44 7.12; H(l) 1.29 0.81 2.34; H(l) -0.97 -2.86 1.60; H(l) 3.17 -0.85 2.23"}, "notes": ["Ni(dmap)2* is bound differently on the clean face (O to 1 Al (×2)), so the two faces' values are of unlike states."], "run_times": ["a search for a fragment's layers with the learned potential PET-MAD (208 atoms): 7,229 s on 16 vCPUs (AMD EPYC).", "anneals by molecular dynamics, and relaxations with a learned potential, and not DFT (160 atoms): 161 s on one shared H100.", "relaxations with a learned potential, and not DFT, 2 runs (160 to 199 atoms): 2 s each on one shared H100.", "rev-vdW-DF2 relaxation of a slab in our DFT code, 9 runs (160 to 199 atoms): 158 to 1,764 s each on 16 vCPUs (AMD EPYC, Intel Xeon).", "rev-vdW-DF2 single point on a slab in our DFT code, with a search for lower electronic states, 3 runs (160 atoms): 44 to 1,253 s each on 16 vCPUs (AMD EPYC, Intel Xeon).", "a search for a fragment's poses with the learned potential PET-MAD (151 atoms): 1,405 s on 16 vCPUs (AMD EPYC).", "a search for a fragment's poses among spectators with the learned potential PET-MAD (199 atoms): 1,010 s on 16 vCPUs (Intel Xeon).", "a search for spectators' places around a held fragment with the learned potential PET-MAD (199 atoms): 391 s on 16 vCPUs (AMD EPYC).", "r²SCAN+rVV10 single point on a slab in our DFT code, with a search for lower electronic states (160 atoms): 248 s on 16 vCPUs (AMD EPYC).", "optB88-vdW single point on a slab in our DFT code, with a search for lower electronic states (160 atoms): 165 s on 16 vCPUs (AMD EPYC).", "RPBE single point on a slab in our DFT code, with a search for lower electronic states (160 atoms): 100 s on 16 vCPUs (AMD EPYC).", "rev-vdW-DF2 single point on a slab in our DFT code, with a search for lower electronic states (199 atoms): 301 s on 32 vCPUs (AMD EPYC).", "rev-vdW-DF2 force constants of an adsorbate by finite differences in our DFT code, 7 runs (199 atoms): 1,880 to 5,119 s each on 16 vCPUs (AMD EPYC, Intel Xeon).", "r²SCAN+rVV10 single point on a slab in our DFT code, with a search for lower electronic states (199 atoms): 457 s on 32 vCPUs (AMD EPYC).", "optB88-vdW single point on a slab in our DFT code, with a search for lower electronic states (199 atoms): 290 s on 32 vCPUs (AMD EPYC).", "RPBE single point on a slab in our DFT code, with a search for lower electronic states (199 atoms): 404 s on 32 vCPUs (Intel Xeon)."]}